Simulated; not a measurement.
{"formula": "AgAl3As2Se2", "space_group": "P-4m2", "property": "electric field gradients and quadrupole couplings", "method": {"name": "r²SCAN", "program": "dft", "known_error": "In our tests on 74 crystals, 83 quadrupole couplings of various elements lay typically 10% from the measured ones, and within 25% four times in five, though small ones can be far off."}, "notes": ["The gradients are for atoms at rest. Vzz is the tensor's principal value of largest size. A coupling is the size of eQVzz/h, for the isotope's tabulated quadrupole moment Q (Stone, IAEA, INDC(NDS)-0833, 2021). A site's number counts its element's sites in the structure's order.", "The remaining notes are on the crystal's structure and ground state.", "r²SCAN puts Cu's and Ag's filled d levels too high, so such a compound's gap is typically 0.6 to 1.1 eV too narrow, and can close."], "values": {"sites": {"Ag": {"Vzz_1e21_V_per_m2": -5.99, "asymmetry": 0.0}, "Al1": {"Vzz_1e21_V_per_m2": -0.103, "asymmetry": 0.0, "isotope": "27Al", "quadrupole_coupling_size_MHz": 0.367, "highest_NQR_line_MHz": 0.11}, "Al2": {"Vzz_1e21_V_per_m2": -0.96, "asymmetry": 0.16, "isotope": "27Al", "quadrupole_coupling_size_MHz": 3.41, "highest_NQR_line_MHz": 1.02}, "As": {"Vzz_1e21_V_per_m2": 0.29, "asymmetry": 0.57, "Vzz_axis": "along c", "isotope": "75As", "quadrupole_coupling_size_MHz": 2.15, "highest_NQR_line_MHz": 1.13}, "Se": {"Vzz_1e21_V_per_m2": -16.4, "asymmetry": 0.57}}}, "structure": {"cell": {"a": 3.989, "c": 11.961}, "sites": [["Ag", "1a", 0, 0, 0], ["Al", "1d", 0, 0, 0.5], ["Al", "2f", 0.5, 0.5, 0.2621], ["As", "2g", 0, 0.5, 0.3806], ["Se", "2g", 0, 0.5, 0.8536]], "relaxed_in": "r²SCAN", "starting_structure": "a calculated one, made by putting other elements into a structure from the Materials Project or the Crystallography Open Database and relaxing it with the learned potential PET-OMat"}, "ground_state": {"method": "r²SCAN", "program": "dft", "energy_above_hull_meV_per_atom": 18, "magnetic_order": "none"}, "notes_on_the_results": {"notes": ["By Löwdin's projections, As's p orbital along the axis of Vzz holds 1.31 electrons, and the two across it 1.31 each on average. These counts move charge from anions to cations, so they compare only between sites with like neighbours, and to about 0.03 electron. So small an imbalance says little about the gradient."]}, "run_times": {"this_property": ["r²SCAN single point with electric field gradients (8 atoms, 196 k-points): 6 s on 4 vCPUs (AMD EPYC).", "r²SCAN single point (8 atoms, 196 k-points): 9 s on 4 vCPUs (AMD EPYC).", "Together these used 60 vCPU-seconds."]}}